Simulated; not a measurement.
{"formula": "Pd7AgSb2", "space_group": "I4/mmm", "property": "Mössbauer parameters", "of": {"nucleus": "121Sb"}, "method": {"name": "r²SCAN", "program": "dft", "known_error": "In our tests its isomer shifts missed 16 measured ones by 0.5 mm/s on average, and its quadrupole couplings missed 83 measured ones of various elements, three of them Sb's, by 10% in the median."}, "notes": ["The parameters are for atoms at rest. Velocities are for the γ ray of 37.13 keV. The coupling is eQVzz, for the ground level's tabulated quadrupole moment Q of −543 mb (Stone, IAEA, INDC(NDS)-0833, 2021).", "The isomer shift is against InSb, from the density at the nucleus by a straight line that is fitted to the measured shifts of 16 sites. In our tests that line put InSb itself at +0.47 mm/s, and not at zero. How well it ranks similar crystals hasn't been tested.", "Spin–orbit coupling is left out, which can move the gradients at and beside Sb. In our tests it moved some heavy elements' by next to nothing, and Bi's in Bi₂Se₃ by over half."], "structure": {"cell": {"a": 4.02, "c": 21.909}, "sites": [["Pd", "2a", 0, 0, 0], ["Pd", "4d", 0, 0.5, 0.25], ["Pd", "8g", 0, 0.5, 0.0907], ["Ag", "2b", 0, 0, 0.5], ["Sb", "4e", 0, 0, 0.1678]], "relaxed_in": "r²SCAN", "starting_structure": "a calculated one from the Alexandria database"}, "values": {"sites": {"Sb": {"isomer_shift_mm_per_s": 1.41, "quadrupole_coupling_mm_per_s": 3.49, "Vzz_1e21_V_per_m2": -7.96, "asymmetry": 0, "Vzz_axis": "along c"}}}, "ground_state": {"method": "r²SCAN", "program": "dft", "energy_above_hull_meV_per_atom": 76, "magnetic_order": "none"}, "notes_on_the_results": {"notes": ["By Löwdin's projections, Sb's valence shell holds 1.57 s and 3.27 p electrons, of which the p orbital along the axis of Vzz holds 1.15 electrons, and the two across it 1.06 each on average. These counts move charge from anions to cations, so they compare only between sites with like neighbours, and to about 0.03 electron. In our tests an imbalance of under 0.2 electron followed the gradient poorly. In a few test crystals an s electron was worth about −19 mm/s of shift, and a p electron +1."]}, "run_times": {"this_property": ["r²SCAN single point with electric field gradients (10 atoms, 2,304 k-points): 23 s on 16 vCPUs (Intel Xeon).", "r²SCAN single point with electric field gradients (10 atoms, 1,024 k-points): 49 s on 4 vCPUs (Intel Xeon).", "r²SCAN single point (10 atoms, 576 k-points): 48 s on 4 vCPUs (Intel Xeon).", "Together these used 13 vCPU-minutes."]}}